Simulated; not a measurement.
{"material": "amorphous SiO₂/largely crystalline HfO₂ with an oxide layer of 50% B and 50% Mo", "family": "dipole layers between amorphous silica and largely crystalline hafnia", "design": {"dopant": "Mo", "codopant": "B", "share": 50}, "added_cations_1e14_per_cm2": {"B": 3.63, "Mo": 3.63}, "method": "Learned potentials made this structure. NEP89 quenched the two films, and PET-MAD relaxed them, and then, with every mass set to 25 u, melted the middle of the stack at 5000 K, held it at 3200 K for 4.5 ps, cooled it to 1400 K in 9 ps and then to 100 K, and relaxed it. r²SCAN at 500 eV (PAW, Γ point, dipole correction) then relaxed it for up to 12 steps, towards 0.12 eV/Å. Atoms tagged 0 stayed where the potentials put them, and those tagged 2 moved as one body. The undoped stacks' and crystalline oxides' values were calculated beforehand in the DFT code, with the same PAW files. A threshold shift is the vacuum step of a blank, which is the same stack with a layer of HfO₂, less this stack's.", "check_against_measurements": "This method missed its check: for six elements, differences between mean shifts were 0.32 V off, where 0.25 was allowed and predicting no change gives 0.44. That supports a large change's direction, and not its size. The other quantities are unchecked. No measured shift was compared for B. No measured shift was compared for Mo.", "limits": "There is no silicon channel, gate metal or fixed charge, and the layer was put at the interface by hand. The potentials have no explicit long-range electrostatics. PET-MAD's energies favour large dipoles more than r²SCAN's do, so it probably exaggerates differences between layers. The slab's free faces can set its gap. The melt's height is fixed by an assumed volume for each oxide, which the added thickness mostly repeats.", "note": "This is one small glass. Its step scatters from glass to glass by 0.6 to 1.2 V, depending on the layer, so only the mean of many is a prediction. A state's shares are as the DFT code divides it among the atoms, and another division would give other shares.", "zero_of_the_shifts": "The blank only adds HfO₂ to HfO₂, which should shift nothing, yet its vacuum step lies 0.26 ± 0.05 V from that of the stack with no layer, for an unknown cause. So the zero of these shifts is unsure by about that much, and those from the blank were mostly more negative than the measured ones. This layer's mean shift is negative from the blank and positive from the stack with no layer, so the calculation doesn't show which way it moves a threshold.", "threshold_shift_of_all_cells_V": {"mean": -0.224, "standard_error": 0.072, "cells": 122, "mean_from_the_stack_with_no_layer": 0.048}, "r2SCAN": {"vacuum_step_hafnia_less_silica_eV": 0.835, "slab_gap_eV": 1.908, "highest_filled_state_shares": {"Si": 0.0, "O": 0.95, "Hf": 0.05, "B": 0.0, "Mo": 0.0}, "lowest_empty_state_shares": {"Si": 0.01, "O": 0.39, "Hf": 0.02, "B": 0.0, "Mo": 0.58}, "threshold_shift_V": -1.232, "largest_force_left_eV_per_angstrom": 0.146, "dopants": {"B": {"effective_coordination_number": 3.21, "oxygen_bond_angstrom": 1.4, "share_of_its_oxygens_on_Si": 0.31, "share_of_its_oxygens_on_Hf": 0.69}, "Mo": {"effective_coordination_number": 3.94, "oxygen_bond_angstrom": 1.776, "share_of_its_oxygens_on_Si": 0.12, "share_of_its_oxygens_on_Hf": 0.62}}, "Si_O_Si_bridges": 45, "oxygens_on_one_Si": 6, "O_O_bonds": 0}, "structure_from_the_learned_potentials": {"cell_angstrom": [10.5, 10.5, 31.0], "elements": "Si O O Si Si Si Si O O Si Si O Si O O O O O O Si O O Si O O O O Si O Si O Si O O O O O O Si O O O Si O Si O Si Si O Si O Si Si O O Si O O O O O O O Si O Si O O O O O O O O O O Hf O O O O O O Hf Hf O Hf Hf Hf Hf O Hf O O Hf Hf Hf O O O O O O Hf Hf O O O O O O O Hf O O Hf O O O O O Hf O Hf O O O O O O O Hf O Hf O Hf Hf O O O Hf O Hf Hf O B O Mo O O Mo O O B B O O O O O O Mo Mo O B O O O O O", "tags": "11100111110010101000110110011010100010101011100001110010100110110111010111121121121111111211121121112122112111212211122121112212122112112111221111111111111111111111111111", "positions_angstrom": [[8.023, 2.198, 12.081], [5.747, 2.434, 9.772], [3.618, 7.971, 11.726], [3.596, 3.694, 6.77], [5.059, 10.08, 8.59], [7.301, 5.61, 13.217], [2.734, 6.657, 12.066], [8.095, 0.775, 11.348], [4.167, 0.176, 12.272], [0.944, 0.172, 13.388], [6.963, 6.134, 8.357], [6.933, 4.547, 8.648], [9.258, 10.172, 11.159], [4.485, 0.013, 5.379], [6.063, 4.628, 12.84], [4.47, 0.942, 7.893], [1.861, 1.355, 12.716], [0.477, 1.61, 8.036], [4.698, 9.013, 7.442], [1.615, 8.083, 7.228], [3.626, 5.555, 12.881], [10.27, 5.828, 9.497], [4.222, 6.594, 6.722], [0.269, 4.35, 11.66], [7.847, 3.398, 10.973], [10.227, 4.294, 7.379], [6.672, 10.283, 8.756], [4.491, 9.301, 11.432], [5.392, 6.9, 16.778], [5.058, 1.201, 6.376], [8.744, 4.942, 13.334], [3.952, 9.093, 5.978], [10.121, 0.034, 9.868], [4.401, 7.62, 5.442], [2.312, 8.982, 6.019], [0.42, 6.954, 7.156], [2.204, 4.908, 15.865], [8.428, 6.353, 7.654], [4.286, 3.123, 9.758], [5.656, 6.439, 7.465], [10.2, 10.253, 12.45], [4.059, 3.789, 8.317], [3.331, 1.573, 12.073], [4.445, 4.41, 10.742], [7.148, 3.203, 9.519], [4.502, 2.638, 5.926], [7.608, 0.792, 7.857], [0.862, 3.185, 7.854], [8.03, 2.126, 8.728], [7.208, 7.898, 11.036], [0.388, 0.48, 14.875], [0.89, 4.969, 10.311], [9.959, 5.845, 7.895], [2.048, 3.235, 6.753], [8.585, 8.725, 10.932], [10.395, 0.1, 8.29], [6.858, 7.112, 9.661], [1.39, 3.783, 9.28], [3.802, 5.15, 6.121], [4.238, 9.718, 9.896], [1.884, 9.339, 13.423], [8.996, 0.065, 7.428], [4.117, 2.838, 12.849], [4.56, 4.362, 12.342], [0.916, 9.347, 8.029], [10.04, 4.012, 13.066], [3.29, 2.062, 10.514], [6.047, 8.904, 11.558], [6.688, 1.162, 6.541], [2.096, 5.977, 10.737], [2.917, 7.122, 7.637], [7.384, 6.803, 12.186], [3.962, 6.731, 19.159], [4.601, 4.552, 16.886], [1.36, 6.924, 17.587], [6.797, 0.243, 25.621], [5.644, 5.94, 21.055], [5.403, 9.598, 16.487], [8.727, 6.02, 23.981], [7.126, 5.919, 19.707], [9.576, 5.594, 20.667], [9.991, 3.979, 23.239], [8.915, 9.698, 20.226], [0.389, 9.987, 19.496], [0.54, 5.828, 19.068], [6.411, 5.924, 22.853], [10.229, 7.675, 16.476], [3.035, 8.37, 20.416], [0.183, 2.395, 22.111], [5.324, 5.82, 24.49], [9.258, 7.649, 21.911], [5.701, 2.251, 22.613], [9.062, 2.558, 16.092], [3.637, 9.411, 24.449], [3.492, 9.768, 17.29], [10.4, 5.886, 22.66], [7.663, 7.598, 23.274], [3.927, 2.235, 21.53], [6.881, 6.165, 14.691], [9.709, 7.416, 18.614], [6.709, 4.821, 25.464], [3.704, 1.746, 18.316], [0.429, 7.521, 23.745], [5.557, 9.862, 24.43], [4.314, 0.904, 20.026], [6.715, 7.839, 21.393], [7.471, 2.686, 23.531], [3.759, 7.507, 22.102], [6.453, 3.965, 21.142], [0.742, 0.716, 21.019], [2.049, 2.483, 23.365], [2.128, 9.423, 18.781], [2.801, 0.555, 23.193], [6.122, 7.89, 24.601], [7.918, 2.749, 18.611], [8.299, 7.58, 20.112], [3.878, 4.914, 20.688], [6.442, 0.275, 22.813], [4.683, 4.107, 23.467], [6.923, 8.29, 18.646], [3.57, 6.551, 24.992], [2.882, 4.005, 22.333], [6.192, 1.29, 20.463], [3.1, 3.089, 16.975], [8.606, 9.277, 23.892], [9.95, 0.811, 23.336], [3.386, 10.192, 21.438], [8.962, 2.407, 25.57], [8.226, 8.386, 16.204], [1.898, 5.646, 22.958], [4.517, 1.297, 24.017], [8.126, 4.146, 20.046], [1.006, 8.657, 20.951], [8.239, 0.936, 24.451], [1.984, 6.39, 20.31], [10.288, 9.352, 22.652], [8.363, 4.062, 24.666], [8.907, 2.439, 20.987], [10.404, 5.732, 15.839], [2.185, 0.471, 16.385], [2.52, 7.679, 23.748], [1.516, 9.61, 23.497], [8.026, 1.033, 19.762], [3.256, 6.336, 17.1], [3.144, 8.148, 16.322], [3.108, 5.625, 19.72], [9.941, 1.155, 18.625], [6.991, 9.23, 17.19], [6.547, 3.609, 15.419], [7.591, 0.236, 17.865], [9.823, 2.682, 17.577], [0.238, 9.678, 16.93], [9.826, 4.316, 18.47], [0.886, 4.961, 15.328], [0.921, 0.025, 16.072], [6.684, 2.083, 13.001], [7.594, 5.354, 17.276], [1.071, 2.794, 17.139], [9.38, 2.52, 12.913], [4.225, 2.184, 15.484], [1.548, 7.01, 13.095], [6.251, 5.446, 16.283], [5.888, 2.153, 14.695], [6.743, 0.899, 15.396], [1.23, 8.169, 13.744], [0.635, 4.117, 14.248], [0.261, 8.156, 14.663], [1.257, 3.711, 21.092], [4.494, 9.579, 19.168], [2.531, 4.822, 18.58]]}, "structure_after_r2SCAN": {"cell_angstrom": [10.5, 10.5, 31.0], "elements": "Si O O Si Si Si Si O O Si Si O Si O O O O O O Si O O Si O O O O Si O Si O Si O O O O O O Si O O O Si O Si O Si Si O Si O Si Si O O Si O O O O O O O Si O Si O O O O O O O O O O Hf O O O O O O Hf Hf O Hf Hf Hf Hf O Hf O O Hf Hf Hf O O O O O O Hf Hf O O O O O O O Hf O O Hf O O O O O Hf O Hf O O O O O O O Hf O Hf O Hf Hf O O O Hf O Hf Hf O B O Mo O O Mo O O B B O O O O O O Mo Mo O B O O O O O", "tags": "11100111110010101000110110011010100010101011100001110010100110110111010111121121121111111211121121112122112111212211122121112212122112112111221111111111111111111111111111", "positions_angstrom": [[8.02, 2.175, 12.09], [5.747, 2.433, 9.767], [3.582, 7.977, 11.725], [3.596, 3.694, 6.77], [5.059, 10.08, 8.59], [7.243, 5.591, 13.312], [2.717, 6.654, 12.088], [8.117, 0.758, 11.347], [4.175, 0.174, 12.241], [0.966, 0.158, 13.368], [6.963, 6.134, 8.357], [6.933, 4.547, 8.648], [9.26, 10.135, 11.172], [4.485, 0.013, 5.379], [6.051, 4.572, 12.873], [4.47, 0.942, 7.893], [1.856, 1.313, 12.628], [0.477, 1.61, 8.036], [4.698, 9.013, 7.442], [1.615, 8.083, 7.228], [3.637, 5.565, 12.886], [10.269, 5.821, 9.497], [4.222, 6.594, 6.722], [0.243, 4.347, 11.68], [7.828, 3.375, 10.986], [10.227, 4.294, 7.379], [6.672, 10.283, 8.756], [4.473, 9.288, 11.416], [5.238, 6.736, 16.912], [5.058, 1.201, 6.376], [8.709, 4.96, 13.341], [3.952, 9.093, 5.978], [10.109, -0.01, 9.864], [4.401, 7.62, 5.442], [2.312, 8.982, 6.019], [0.42, 6.954, 7.156], [2.094, 4.82, 16.007], [8.428, 6.353, 7.654], [4.292, 3.131, 9.759], [5.656, 6.439, 7.465], [10.21, 10.224, 12.455], [4.059, 3.789, 8.317], [3.334, 1.568, 12.034], [4.454, 4.412, 10.744], [7.147, 3.203, 9.523], [4.502, 2.638, 5.926], [7.608, 0.792, 7.857], [0.862, 3.185, 7.854], [8.03, 2.126, 8.728], [7.194, 7.859, 11.086], [0.503, 0.608, 14.845], [0.875, 4.958, 10.328], [9.959, 5.845, 7.895], [2.048, 3.235, 6.753], [8.577, 8.684, 10.99], [10.395, 0.1, 8.29], [6.883, 7.063, 9.7], [1.39, 3.783, 9.28], [3.802, 5.15, 6.121], [4.218, 9.695, 9.875], [1.87, 9.311, 13.482], [8.996, 0.065, 7.428], [4.053, 2.844, 12.816], [4.549, 4.349, 12.351], [0.916, 9.347, 8.029], [10.008, 4.027, 13.1], [3.294, 2.05, 10.471], [6.027, 8.894, 11.524], [6.688, 1.162, 6.541], [2.08, 5.961, 10.76], [2.917, 7.122, 7.637], [7.281, 6.814, 12.296], [3.901, 6.865, 19.389], [4.469, 4.344, 16.862], [1.246, 6.899, 17.688], [6.681, 0.364, 25.829], [5.582, 6.051, 21.211], [5.316, 9.584, 16.687], [8.611, 6.14, 24.189], [7.071, 6.031, 19.848], [9.472, 5.704, 20.851], [9.875, 4.1, 23.448], [8.863, 9.829, 20.473], [0.348, 10.173, 19.838], [0.47, 5.92, 19.281], [6.267, 6.073, 23.041], [10.225, 7.745, 16.556], [2.964, 8.502, 20.629], [0.082, 2.532, 22.347], [5.209, 5.941, 24.699], [9.159, 7.745, 22.124], [5.581, 2.376, 22.832], [9.021, 2.622, 16.271], [3.522, 9.532, 24.657], [3.391, 9.752, 17.492], [10.291, 5.996, 22.862], [7.548, 7.719, 23.483], [3.833, 2.387, 21.7], [6.809, 6.034, 14.818], [9.648, 7.501, 18.771], [6.594, 4.942, 25.673], [3.664, 1.793, 18.386], [0.314, 7.641, 23.953], [5.441, 9.983, 24.639], [4.203, 1.044, 20.203], [6.648, 7.94, 21.553], [7.355, 2.807, 23.739], [3.641, 7.68, 22.326], [6.391, 4.097, 21.315], [0.808, 0.961, 21.222], [1.933, 2.604, 23.574], [1.98, 9.532, 18.96], [2.686, 0.675, 23.401], [6.007, 8.011, 24.809], [7.873, 2.818, 18.789], [8.247, 7.676, 20.289], [3.762, 5.093, 20.95], [6.327, 0.396, 23.022], [4.567, 4.227, 23.676], [6.876, 8.368, 18.777], [3.455, 6.672, 25.201], [2.777, 4.139, 22.55], [6.08, 1.382, 20.626], [3.012, 2.776, 16.829], [8.49, 9.398, 24.1], [9.834, 0.932, 23.544], [3.313, 10.338, 21.631], [8.846, 2.528, 25.778], [8.225, 8.488, 16.38], [1.782, 5.766, 23.166], [4.402, 1.418, 24.225], [8.051, 4.254, 20.199], [0.92, 8.833, 21.224], [8.124, 1.056, 24.66], [1.878, 6.606, 20.523], [10.165, 9.426, 22.929], [8.248, 4.183, 24.874], [8.827, 2.54, 21.161], [10.348, 5.782, 15.871], [2.257, 0.631, 16.43], [2.405, 7.799, 23.957], [1.4, 9.73, 23.705], [7.925, 1.13, 19.965], [3.13, 6.224, 17.295], [3.07, 8.107, 16.594], [3.012, 5.811, 19.966], [9.849, 1.179, 18.774], [6.954, 9.326, 17.34], [6.569, 3.459, 15.48], [7.467, 0.339, 18.072], [9.765, 2.737, 17.766], [0.369, 9.709, 16.812], [9.794, 4.385, 18.639], [0.804, 4.956, 15.416], [1.001, 0.12, 16.042], [6.686, 1.999, 13.021], [7.374, 5.15, 17.455], [1.014, 2.765, 17.318], [9.353, 2.53, 12.94], [4.321, 1.936, 15.401], [1.527, 6.997, 13.114], [6.093, 5.3, 16.388], [6.017, 1.976, 14.762], [6.895, 0.722, 15.467], [1.182, 8.143, 13.786], [0.576, 4.123, 14.305], [0.189, 8.13, 14.671], [1.119, 3.896, 21.329], [4.365, 9.689, 19.356], [2.438, 5.003, 18.869]]}, "run_times": ["melt and quench of 2 cells with the learned potential PET-MAD, 64 runs (170 atoms): 2,168 to 5,358 s each on 4 vCPUs (AMD EPYC, Intel Xeon).", "r²SCAN relaxation, 128 runs (170 atoms): 112 to 1,341 s each on 16 vCPUs (AMD EPYC, Intel Xeon).", "HSE06 single point, 4 runs (170 atoms): 652 to 922 s each on 16 vCPUs (AMD EPYC, Intel Xeon)."]}